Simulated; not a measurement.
{"step": "As• + H₂ → As–H + H", "site": "a dangling bond on As, backed by two Ga and one As", "place": "1.2 Å into the GaAs from interface 1, the upper As-terminated (001) face of GaAs under Al₂O₃", "stack": "Al₂O₃ on As-terminated GaAs(001)", "series": ["a molecule that passivates one dangling bond and frees an H atom (at H105, a dangling bond on As, backed by two Ga and one As) in a stack of Al₂O₃ on As-terminated GaAs(001), by the molecule", "the step X• + H₂ → X–H + H (X is the site's own atom), at the dangling bonds in a stack of Al₂O₃ on As-terminated GaAs(001)"], "model": "The clean cell has 242 atoms and is 11.3 × 11.3 Å in the plane. It repeats 19 Å of GaAs and 12 Å of amorphous Al₂O₃, with no vacuum. The cell is a periodic stack of 19 Å of GaAs(001), at its own r²SCAN lattice in the plane, and 12 Å of amorphous Al₂O₃, of about 3.1 g/cm³. The channel's two faces have 12 As–Al and 4 As–H bonds, and 4 As–As between their own atoms. The film has just enough oxygen to close every shell. The learned potentials NEP89 and PET-MAD melted the film and cooled it over about 110 ps, with restraints that kept the faces' chosen bonds, the layers and a small dipole, and kept it from crystallising. It was chosen from several such quenches for a clean gap and a weak field in the channel, in r²SCAN. r²SCAN made and undid 24 defects in it, to let it settle, and relaxed its atoms and its period. A real interface has many local structures, and this is only one model. Its faces' As was allowed to bond to the film's metal but not to O, which sets a large dipole. Eight As atoms there are threefold. In HSE06 the film's bands, and probably its defects' levels with them, lie 1.0 eV lower against the channel than on a cation-terminated (001) face, and the barrier for electrons is 0.4 eV in place of 1.4. Measured barriers are nearer the latter.", "method": "Plane-wave PAW DFT in our DFT code, with waves that fade out about a cutoff of 510 eV and end at 561, the one k-point (¼, ¼, ¼) and 0.01 eV of Gaussian smearing. A model of springs sketched routes for this step, with its possible partners and the sides from which they meet. A learned potential followed those, and proposed 3 routes. The meta-GGA r²SCAN took a single point at each one's top, and relaxed the ends of the lowest 2, with all atoms free in a fixed lattice. It ran a climbing-image nudged elastic band of five inner images on 2 of them, and the one with about the lowest top is given, with a preference for the named bonds and for low ends. The screened hybrid HSE06 then relaxed that route's ends and band again. The values in the double range-separated hybrid HISS and the long-range corrected hybrid LC-ωPBE are single points on HSE06's structures. The values in r²SCAN+rVV10 and the GGA RPBE are single points on r²SCAN's structures. The periodic images of each stage's fitted dipole are removed by this study's own model of layered dielectrics. Every functional's start, top and end were solved with a search for lower electronic states. This is one step at one site of one model, and another mechanism can be lower. The energies have no vibrations, tunnelling or temperature.", "known_errors": "Against 10 measured activation energies of H₂'s reaction with dangling bonds and of the H's loss, with zero-point terms, HSE06 was 0.35 eV off on average (16% of their size). That missed our marks, but beat predicting no change between like cases. The others' mean misses were: HISS 0.36 eV (17%), r²SCAN 0.39 eV (18%). At the Si and Ge of a channel, its barriers counted from H₂ in the gas were on average 0.33 eV too low (21%), and its energies to free an H atom 0.48 eV too high (18%). Some of the measured barriers count from H₂ dissolved in the oxide, which could move that first error by 0.1 eV (6%) either way. Those are all in Si, SiGe, SiC or SiO₂, and no other material's, passivant's or step's energy was checked. In 162 cases drawn at random, a wider search from another seed found a top over 0.1 eV lower in r²SCAN for 11, by up to 1.05 eV (65% of its barrier). In 124 cases, VASP's r²SCAN barrier on the same structures differed by 0.01 eV on average (0.9%). A site alone was relaxed once from the clean stack's structure, with no search for lower forms. ", "notes": ["In HSE06 and r²SCAN the H that is given off ends bonded to Al206, and not as a free atom."], "conventions": "The reaction energy is the end's less the start's. Each is this route's own local minimum, with the reactants or the products side by side, and their lowest form can lie well under it. Atoms keep their numbers in the clean stack, but for added ones and the site's own H, which follow those, and z runs across the layers. Each near atom is given in one periodic image, so a bond may cross the cell's edge. An IAO charge is an atom's charge in our DFT code's intrinsic atomic orbitals.", "bonds_in_HSE06": {"broken": ["H243–H244"], "formed": ["As99–H243", "Al180–O194", "Al206–H244", "O215–Al223"]}, "reverse_barrier_eV": {"HSE06": 0.58, "HISS": 0.71, "LC-ωPBE": 0.9, "r²SCAN": 0.5, "r²SCAN+rVV10": 0.49, "RPBE": 0.45}, "reaction_energy_between_the_separated_parts_eV": {"HSE06": 1.67, "HISS": 1.57, "LC-ωPBE": 1.45}, "agreement_of_the_functionals": {"spread_of_the_barrier": "0.20 eV, or 27% of HSE06's barrier", "all_give_the_reaction_energy_one_sign": false}, "paths": {"HSE06": {"distance_along_it_angstrom": [0.0, 0.68, 1.44, 2.17, 2.85, 3.63, 4.53], "uncorrected_energy_eV": [0.0, 0.0, 0.08, 0.31, 0.72, 0.29, 0.16], "lengths_angstrom": {"As99–H243": [3.0, 2.91, 2.58, 2.2, 1.71, 1.5, 1.5], "Al180–O194": [2.67, 2.14, 2.11, 2.1, 2.09, 2.08, 2.07], "Al206–H244": [2.11, 2.12, 2.1, 1.98, 1.72, 1.62, 1.62], "O215–Al223": [2.62, 2.35, 2.25, 2.2, 2.19, 2.19, 2.2], "H243–H244": [0.76, 0.76, 0.76, 0.78, 1.15, 2.11, 2.79]}}, "r²SCAN": {"distance_along_it_angstrom": [0.0, 0.7, 1.33, 2.03, 2.77, 3.63, 4.44], "uncorrected_energy_eV": [0.0, 0.02, 0.09, 0.31, 0.73, 0.33, 0.24], "lengths_angstrom": {"As99–H243": [3.01, 2.88, 2.59, 2.21, 1.68, 1.5, 1.51], "Al180–O194": [2.7, 2.2, 2.14, 2.12, 2.11, 2.11, 2.11], "Al206–H244": [2.1, 2.11, 2.09, 1.99, 1.71, 1.62, 1.62], "O215–Al223": [2.66, 2.42, 2.3, 2.24, 2.23, 2.24, 2.26], "H243–H244": [0.76, 0.76, 0.76, 0.78, 1.2, 2.25, 2.8]}}}, "hydrogen's_vibrations_in_r²SCAN": {"moving_atoms_with_all_others_held": ["H243", "H244"], "harmonic_modes_per_cm": {"start": [242, 405, 484, 626, 905, 4106], "top": ["776i", 668, 792, 989, 1336, 1488], "end": [497, 597, 705, 846, 1689, 2212], "H₂ in the gas": [4437]}, "zero_point_energy_to_add_eV": {"barrier": {"H": -0.093, "D": -0.066}, "reverse_barrier": {"H": -0.079, "D": -0.056}, "reaction_energy": {"H": -0.014, "D": -0.01}}}, "electrons_in_HSE06": {"gap of GaAs, eV": 1.25, "start": {"iao_charges": {"H243": 0.06, "H244": 0.04, "As99": -0.11}, "hirshfeld_spins": {"As104": 0.65}, "localised orbitals over the valence edge of GaAs": [{"eV": 0.4, "spin": "down", "filling": 0.0, "largest_shares": {"As104": 0.55}}]}, "top": {"iao_charges": {"H243": 0.1, "H244": -0.21, "As99": -0.04}, "hirshfeld_spins": {"As104": 0.67}, "localised orbitals over the valence edge of GaAs": [{"eV": 0.53, "spin": "down", "filling": 0.0, "largest_shares": {"As104": 0.58}}]}, "end": {"iao_charges": {"H243": -0.01, "H244": -0.26, "As99": 0.15}, "hirshfeld_spins": {"As104": 0.68}, "localised orbitals over the valence edge of GaAs": [{"eV": 0.62, "spin": "down", "filling": 0.0, "largest_shares": {"As104": 0.57}}]}}, "ends_in_HSE06": {"start": [{"atom": "H243", "bonds_angstrom": {"H244": 0.762}}, {"atom": "H244", "bonds_angstrom": {"H243": 0.762}}, {"atom": "As99", "bonds_angstrom": {"As98": 2.518, "Ga91": 2.522, "Ga92": 2.572}, "bond_angles_degrees": [101.5, 105.6, 105.8]}], "end": [{"atom": "H243", "bonds_angstrom": {"As99": 1.503}}, {"atom": "H244", "bonds_angstrom": {"Al206": 1.623}}, {"atom": "As99", "bonds_angstrom": {"H243": 1.503, "As98": 2.492, "Ga92": 2.524, "Ga91": 2.525}, "bond_angles_degrees": [100.0, 104.3, 109.2, 110.6, 113.3, 117.5]}]}, "near_atoms_in_HSE06_angstrom": {"start": {"H244": [0.13, 0.64, -0.24], "H243": [-0.34, 0.04, -0.2], "Al206": [-0.11, 0.38, 1.84], "O238": [0.96, -1.14, 1.72], "O133": [-1.79, -0.38, 1.47], "O155": [1.29, 1.65, 1.7], "As99": [0.57, -2.71, -0.95], "O193": [-1.24, 1.95, 1.86], "Al140": [-2.63, 1.14, 0.97], "Ga92": [1.43, -0.77, -2.4], "As100": [2.38, 1.43, -1.34], "As104": [-2.8, 1.06, -1.41], "Al242": [2.94, 1.57, 1.0], "As97": [0.57, 3.21, -1.1], "Al127": [0.18, 3.2, 1.93], "Al210": [0.24, -2.8, 1.97], "Ga89": [-1.12, 2.31, -2.66], "O168": [-2.93, -2.6, 1.16], "Ga91": [-1.29, -3.63, -2.38], "O212": [-0.97, -4.11, 2.08], "As98": [2.4, -4.45, -1.0], "O139": [1.53, -4.04, 2.25], "Al223": [-1.81, -3.64, 7.81], "O194": [-2.01, -5.26, 8.21], "O215": [-2.12, -3.28, 10.39], "Al180": [-2.1, -5.14, 10.88]}, "top, those over 0.1 Å from the start": {"H244": [0.0, 0.0, 0.0], "H243": [0.18, -1.1, -0.29], "Al206": [-0.14, 0.27, 1.7], "O238": [0.93, -1.36, 1.83], "O133": [-1.9, -0.42, 1.53], "As99": [0.52, -2.36, -1.39], "Ga92": [1.49, -0.51, -2.69], "Al210": [0.24, -2.89, 2.36], "Ga89": [-1.12, 2.41, -2.67], "O168": [-2.94, -2.66, 1.25], "Ga91": [-1.4, -3.51, -2.52], "As98": [2.28, -4.16, -1.01], "O139": [1.52, -4.13, 2.37], "Al223": [-1.84, -3.66, 8.02], "O194": [-2.04, -5.32, 8.49], "O215": [-2.11, -3.26, 10.15], "Al180": [-2.11, -5.23, 10.58]}, "end, those over 0.1 Å from the start": {"H244": [-0.08, 0.45, 0.02], "H243": [0.17, -2.32, -0.1], "Al206": [-0.15, 0.34, 1.64], "O238": [0.92, -1.31, 1.77], "O133": [-1.91, -0.38, 1.53], "O155": [1.34, 1.73, 1.8], "As99": [0.6, -2.61, -1.51], "O193": [-1.32, 1.99, 1.92], "Ga92": [1.52, -0.5, -2.56], "Al210": [0.23, -2.83, 2.36], "Ga91": [-1.43, -3.65, -2.59], "As98": [2.35, -4.34, -1.08], "O139": [1.52, -4.07, 2.37], "Al223": [-1.84, -3.63, 8.02], "O194": [-2.04, -5.29, 8.5], "O215": [-2.11, -3.23, 10.16], "Al180": [-2.1, -5.21, 10.57]}}, "other_routes_in_r²SCAN": ["Its top lies 0.29 eV under the given one's, and in it As98–As99 also breaks."], "run_times": ["r²SCAN relaxation in our DFT code (242 atoms): 146 s on 16 vCPUs (AMD EPYC).", "r²SCAN single point with a search for lower states in our DFT code, 5 runs (241 to 243 atoms): 100 to 233 s each on 32 vCPUs (AMD EPYC).", "sketches of the reaction's routes from a model of springs: 2 s on 2 vCPUs (AMD EPYC).", "searches for saddles and their ends with a learned potential, and not DFT (243 atoms): 43 s on one shared H100.", "r²SCAN single point in our DFT code, 3 runs (243 atoms): 205 to 227 s each on 16 vCPUs (AMD EPYC).", "r²SCAN relaxation of a reaction's end in our DFT code, 5 runs (241 to 243 atoms): 336 to 1,439 s each on 16 vCPUs (AMD EPYC, Intel Xeon, Intel Xeon 6975P-C).", "r²SCAN elastic band in our DFT code, 2 runs (243 atoms): 2,020 to 3,257 s each on 32 vCPUs (AMD EPYC, AMD EPYC 9755).", "HSE06 relaxation in our DFT code (242 atoms): 32 s on one H200.", "HSE06 single point with a search for lower states in our DFT code (242 atoms): 48 s on one H200.", "HSE06 relaxation of a reaction's end in our DFT code (243 atoms): 31 s on one H100.", "HSE06 relaxation of a reaction's end in our DFT code, 2 runs (241 to 243 atoms): 848 to 1,458 s each on 32 vCPUs (Intel Xeon).", "HSE06 elastic band in our DFT code (243 atoms): 4,324 s on 60 vCPUs (AMD EPYC).", "HSE06 single point with a search for lower states in our DFT code, 3 runs (243 atoms): 1,026 to 1,710 s each on 32 vCPUs (AMD EPYC, Intel Xeon).", "HSE06 single point with a search for lower states in our DFT code (241 atoms): 48 s on one H100.", "HISS single point with a search for lower states in our DFT code, 3 runs (243 atoms): 865 to 2,497 s each on 32 vCPUs (AMD EPYC, Intel Xeon).", "HISS single point with a search for lower states in our DFT code (242 atoms): 74 s on one H200.", "HISS single point with a search for lower states in our DFT code (241 atoms): 65 s on one H100.", "RPBE single point with a search for lower states in our DFT code, 5 runs (241 to 243 atoms): 111 to 303 s each on 32 vCPUs (AMD EPYC, AMD EPYC 9755, Intel Xeon).", "r²SCAN+rVV10 single point with a search for lower states in our DFT code, 5 runs (241 to 243 atoms): 139 to 485 s each on 32 vCPUs (AMD EPYC, AMD EPYC 9755).", "LC-ωPBE single point with a search for lower states in our DFT code, 3 runs (243 atoms): 2,506 to 4,341 s each on 32 vCPUs (AMD EPYC, Intel Xeon).", "LC-ωPBE single point with a search for lower states in our DFT code (242 atoms): 105 s on one H200.", "LC-ωPBE single point with a search for lower states in our DFT code (241 atoms): 118 s on one H100.", "r²SCAN displacements of hydrogen in our DFT code, 3 runs (243 atoms): 1,860 to 3,185 s each on 16 vCPUs (Intel Xeon, Intel Xeon 6975P-C)."]}